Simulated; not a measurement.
{"formula": "CuIn2AsTe2", "space_group": "I-4m2", "property": "thermal expansion", "method": {"name": "the quasi-harmonic approximation to first order (Grüneisen's relation), by finite displacements in r²SCAN+rVV10", "program": "The DFT code for the forces and stresses, with our own scripts for the phonons and their sums", "known_error": "In our test of r²SCAN on 31 insulators without moments, mostly simple and all bonded in three dimensions, the mean coefficient near 300 K was typically 9% from the measured one, and nine in ten were within 20%, while the seven whose axes were compared, all uniaxial, were typically 1 × 10⁻⁶/K off along an axis and 4 at worst, which a crystal that expands more may exceed."}, "notes": ["The phonons are frozen waves at 9 special wavevectors, in supercells of up to 24 atoms, with the crystal pulled and pushed by up to 0.8%.", "The modes and the stiffness are kept as at 0 K, so above 300 K a real crystal's coefficient usually rises further than these do.", "The full quasi-harmonic approximation, which lets the crystal soften as it swells and here, as a simplification, takes each frequency as a straight line in the strain, is no surer than the first order.", "The listed modes are at the volume of 0 K, and their Grüneisen parameters are for pressure from all sides. A single mode's is less sure than a group's, above all at a low frequency.", "Left out are defects, melting and other changes of phase, and any anharmonicity beyond the modes' shift with strain.", "A mean coefficient is over the directions, and at one temperature unless a range is named. The bulk moduli are Reuss's bound. Those at 0 and 300 K are the static lattice's at those temperatures' volumes, so they have only the softening that comes from swelling. The modes are grouped by frequency, and their Grüneisen parameters are weighted by heat capacity. Those, the thermal pressures and any compliances are at the volume of 0 K with zero-point motion, and the mean coefficient is the thermal pressure over three times the modulus there.", "Wavevectors q are in the reciprocal axes of the conventional cell.", "The values leave out spin–orbit coupling.", "The remaining notes are on the crystal's structure and ground state.", "r²SCAN+rVV10 puts Cu's and Ag's filled d levels too high, so such a compound's gap is typically 0.6 to 1.1 eV too narrow, and can close.", "With spin–orbit coupling a gap in r²SCAN+rVV10 is usually too narrow, so it needn't be nearer the real one than the gap without."], "values": {"mean_linear_expansion_at_300_K_1e-6_per_K": 7.2, "expansion_by_axis_at_300_K_1e-6_per_K": {"a": 6.8, "b": 6.8, "c": 7.8}, "thermal_pressure_by_axis_at_300_K_MPa_per_K": {"a": 1.1, "b": 1.1, "c": 1.2}, "compliances_at_0_K_per_TPa": {"S11 + S12": 15.3, "S13": -9.06, "S33": 24.2}, "mean_linear_expansion_by_temperature_1e-6_per_K": {"100 K": 4.2, "200 K": 6.6, "300 K": 7.2, "400 K": 7.4, "500 K": 7.5, "700 K": 7.6, "1000 K": 7.6, "1300 K": 7.7}, "mean_linear_expansion_from_300_to_1000_K_1e-6_per_K": 7.5, "fully_quasi_harmonic_expansion_at_300_K_1e-6_per_K": 7.5, "mean_gruneisen_parameter_at_300_K": 0.85, "mean_frequency_by_third_of_the_modes_cm-1": {"lowest": 51, "middle": 137, "highest": 191}, "gruneisen_parameter_by_third_of_the_modes": {"lowest": -0.7, "middle": 1.6, "highest": 1.8}, "part_of_mean_expansion_by_third_of_the_modes_1e-6_per_K": {"lowest": -2.1, "middle": 4.5, "highest": 4.7}, "thermal_pressure_at_300_K_MPa_per_K": 1.2, "zero_point_swelling_percent_of_volume": 0.33, "volume_at_300_K_Å3_per_atom": 29.48, "density_at_300_K_g_per_cm3": 5.85, "static_bulk_modulus_GPa": 55, "bulk_modulus_at_0_K_GPa": 54, "bulk_modulus_at_300_K_GPa": 53, "heat_capacity_at_constant_pressure_at_300_K_J_per_K_mol_atoms": 24.2, "specific_heat_at_300_K_J_per_g_K": 0.233, "calculated_wavevectors": [{"at": "q = (0, 0, 1/2)", "percent_of_zone": 6.2, "modes_as_cm-1_and_gruneisen_parameter": [[20, -0.1], [20, -0.1], [32, 1.6], [41, -1.6], [41, -1.6], [50, -1.3], [50, -1.3], [90, 1.5], [135, 1.8], [158, 1.7], [162, 1.6], [162, 1.6], [170, 2.7], [170, 2.7], [185, 1.23], [210, 1.47], [210, 1.47], [218, 1.24]]}, {"at": "q = (1/4, 0, 1/4)", "percent_of_zone": 12.5, "modes_as_cm-1_and_gruneisen_parameter": [[28, -0.8], [38, -0.1], [41, -1.9], [49, -1.1], [57, -0.1], [66, -0.1], [72, 1.2], [108, 1.3], [128, 1.6], [153, 2.0], [162, 1.6], [167, 2.3], [170, 2.7], [171, 1.56], [179, 1.59], [207, 1.31], [210, 1.47], [218, 1.4]]}, {"at": "q = (1/4, 0, 3/4)", "percent_of_zone": 12.5, "modes_as_cm-1_and_gruneisen_parameter": [[31, -1.3], [33, -0.9], [37, -1.4], [43, -0.4], [49, -1.4], [70, -0.2], [88, 1.2], [101, 1.2], [135, 1.8], [150, 1.8], [162, 1.6], [167, 2.3], [170, 1.58], [170, 2.69], [180, 1.62], [207, 1.33], [210, 1.47], [217, 1.39]]}, {"at": "q = (1/2, 0, 0)", "percent_of_zone": 12.5, "modes_as_cm-1_and_gruneisen_parameter": [[38, -2.0], [39, -1.8], [45, -1.0], [46, -0.9], [49, -0.8], [67, 0.0], [109, 1.2], [123, 1.0], [136, 1.4], [157, 2.3], [162, 1.6], [163, 2.1], [167, 1.8], [170, 2.68], [174, 1.51], [208, 1.46], [209, 1.48], [212, 1.45]]}, {"at": "q = (1/4, 1/4, 1/2)", "percent_of_zone": 12.5, "modes_as_cm-1_and_gruneisen_parameter": [[44, -0.7], [47, -0.8], [50, -0.5], [60, -0.5], [64, -0.2], [71, -0.1], [92, 1.5], [110, 1.3], [132, 1.8], [148, 1.8], [162, 2.0], [164, 1.8], [169, 2.3], [173, 2.14], [177, 1.63], [199, 1.49], [215, 1.39], [216, 1.46]]}, {"at": "q = (1/4, 1/4, 0)", "percent_of_zone": 6.2, "modes_as_cm-1_and_gruneisen_parameter": [[43, -0.9], [46, -0.8], [52, -0.9], [53, -0.7], [65, -0.2], [73, 0.0], [91, 1.5], [115, 1.3], [129, 1.6], [150, 2.0], [161, 1.9], [163, 1.8], [170, 2.55], [172, 1.93], [178, 1.62], [199, 1.49], [215, 1.37], [216, 1.47]]}, {"at": "q = (1/4, 1/4, 1)", "percent_of_zone": 6.2, "modes_as_cm-1_and_gruneisen_parameter": [[43, -0.6], [46, -0.7], [58, -0.2], [59, -0.1], [65, -0.2], [69, -0.4], [97, 1.4], [103, 1.2], [137, 2.0], [144, 1.5], [163, 2.0], [166, 1.6], [167, 2.3], [174, 2.24], [176, 1.62], [199, 1.49], [214, 1.4], [216, 1.46]]}, {"at": "q = (1/2, 1/4, 1/4)", "percent_of_zone": 25.0, "modes_as_cm-1_and_gruneisen_parameter": [[48, -1.4], [50, -1.0], [54, -1.1], [60, -0.5], [65, -0.3], [68, -0.1], [116, 1.5], [127, 1.2], [133, 1.5], [154, 2.1], [157, 2.1], [165, 1.9], [166, 1.8], [171, 2.32], [174, 1.66], [203, 1.54], [208, 1.49], [215, 1.49]]}, {"at": "q = (1/2, 1/2, 1/2)", "percent_of_zone": 6.2, "modes_as_cm-1_and_gruneisen_parameter": [[50, -1.7], [54, -1.4], [57, -1.4], [57, -1.3], [62, -0.4], [73, -0.3], [137, 1.8], [142, 1.8], [148, 2.0], [148, 1.5], [156, 1.3], [157, 1.6], [164, 2.5], [170, 2.06], [172, 1.91], [207, 1.53], [208, 1.54], [209, 1.62]]}]}, "structure": {"cell": {"a": 4.356, "c": 18.507}, "sites": [["Cu", "2a", 0, 0, 0], ["In", "4e", 0, 0, 0.3309], ["As", "2c", 0, 0.5, 0.25], ["Te", "4f", 0, 0.5, 0.5735]], "relaxed_in": "r²SCAN+rVV10", "starting_structure": "a calculated one, made by putting other elements into a structure from the Materials Project or the Crystallography Open Database and relaxing it with the learned potential PET-OMat"}, "ground_state": {"method": "r²SCAN+rVV10", "program": "dft", "energy_above_hull_meV_per_atom": 2, "magnetic_order": "none"}, "notes_on_the_results": {"notes": ["As a check, a set that samples the zone more coarsely (2 special wavevectors, in supercells of up to 24 atoms) gives a mean coefficient of 7.3 × 10⁻⁶/K and a mean Grüneisen parameter of 0.87, both at 300 K. Along an axis the two sets' coefficients differ by up to 1.0 × 10⁻⁶/K. Both sets were chosen by the learned potentials PET-OMAD and PET-MAD, which give 7.3 and 6.8 × 10⁻⁶/K for the mean coefficient at 300 K, on structures that the potentials relaxed and DFT didn't.", "In the coarser set of wavevectors, the Grüneisen parameters of the groups of modes differ by up to 0.04, and their mean frequencies by up to 2%.", "Modes with a negative Grüneisen parameter, which stiffen as the crystal swells, take 2.2 × 10⁻⁶/K from the mean coefficient, which is 24% of what the rest adds. In the coarser set that share is 22%. They lie at 47 cm⁻¹ on average, with 41% of their kinetic energy on In.", "In DFT the crystal has no imaginary mode at the wavevectors that were calculated for these numbers, near the volume that zero-point motion gives it. The electrons are smeared by 0.25 eV, which can hide an instability that comes from states near the Fermi level. The crystal is stable throughout the zone in the learned potentials PET-OMAD, PET-MAD and PET-OMat, on structures that the potentials relaxed and DFT didn't.", "A separate calculation of its harmonic spectrum, by frozen waves, found no imaginary mode at its own wavevectors."]}, "run_times": {"this_property": ["The learned potential PET-OMAD, relaxation, and quasi-harmonic phonons in supercells (6-atom unit cell): 96 s on 4 vCPUs (AMD EPYC).", "The learned potential PET-MAD, relaxation, and quasi-harmonic phonons in supercells (6-atom unit cell): 2.3 min on 4 vCPUs (AMD EPYC).", "The learned potential PET-OMat, relaxation, and quasi-harmonic phonons in supercells (6-atom unit cell): 1.7 min on 4 vCPUs (AMD EPYC).", "r²SCAN+rVV10 single point (6 atoms, 512 k-points): 30 s on 4 vCPUs (AMD EPYC).", "r²SCAN+rVV10 single point, 13 runs (6 atoms, 512 k-points): 32 to 35 s each on 4 vCPUs (AMD EPYC), summing to 7.2 min.", "r²SCAN+rVV10 single point, 292 runs (24 atoms): from 22 s (36 k-points) to 1.8 min (48 k-points) on 16 vCPUs, summing to 3.4 h.", "Together these used 56 vCPU-hours."]}}